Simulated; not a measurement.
{"formula": "LaCeCuS4", "space_group": "P2_1/m", "property": "Bader charges", "method": {"name": "r²SCAN, with Bader's analysis of the density", "program": "our DFT code", "known_error": "In our tests on over 100 crystals, our DFT code's and VASP's mean charges of an element differed by 0.01 e in the median, and by about 0.3 e at most, in perchlorates, where our DFT code's match a calculation with all the electrons."}, "notes": ["Sites are numbered by element in the order of the structure's list, and are given only where an element's atoms differ by 0.05 e or more.", "A Bader charge is not an oxidation state: in a salt it's usually smaller, and in an alloy it also counts how the atoms share the space.", "Our own script averages the atoms' charges, and gives any maximum of the density on a bond between two like atoms of a non-metal or metalloid to those atoms.", "Electrons between the atoms, as in an electride, count as an atom's unless the density has a maximum there.", "The remaining notes are on the crystal's structure and ground state.", "r²SCAN leaves the 4f electron of trivalent Ce at the Fermi level, which can make an insulator a metal. A partly filled 4f shell has several states in r²SCAN, and a calculation can end in one that is up to 0.1 eV per atom above the lowest.", "r²SCAN can give a metal moments that are too large, or that the real one lacks, and can choose the wrong order."], "caution": "The crystal's structure or ground state is in some doubt; see the notes after the results.", "structure": {"cell": {"a": 6.727, "b": 5.814, "c": 8.128, "beta": 107.38}, "sites": [["La", "2e", 0.231, 0.25, 0.432], ["Ce", "2e", 0.2455, 0.25, 0.9378], ["Cu", "2e", 0.7426, 0.25, 0.8115], ["S", "2e", 0.9306, 0.25, 0.6194], ["S", "2e", 0.9233, 0.25, 0.0963], ["S", "4f", 0.4872, 0.5124, 0.7462]], "relaxed_in": "r²SCAN", "starting_structure": "a calculated one from the Alexandria database"}, "values": {"mean_charges_e": {"La": 1.93, "Ce": 1.89, "Cu": 0.49, "S": -1.08}, "charges_of_unlike_sites_e": {"S1": -1.18, "S2": -1.17, "S3": -0.98}, "mean_basin_volumes_Å3": {"La": 20.5, "Ce": 19.4, "Cu": 12.1, "S": 24.9}}, "ground_state": {"method": "r²SCAN", "program": "our DFT code", "energy_above_hull_meV_per_atom": 32, "magnetic_order": "ferromagnetic", "kind_of_order_is_decided_in_this_method": false}, "notes_on_the_results": {"notes": ["The remaining notes are on the crystal's structure and ground state.", "The magnetic order is undecided, since the states that were compared may fill their orbitals differently."]}, "run_times": {"this_property": ["Our DFT code, r²SCAN single point with Bader charges (14 atoms, 288 k-points, spin-polarised): 1.8 min on 16 vCPUs (AMD EPYC)."]}}